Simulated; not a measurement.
{"material": "amorphous SiO₂/largely crystalline HfO₂ with an oxide layer of 50% Li and 50% Nb", "family": "dipole layers between amorphous silica and largely crystalline hafnia", "design": {"dopant": "Li", "codopant": "Nb", "share": 50}, "added_cations_1e14_per_cm2": {"Li": 3.63, "Nb": 3.63}, "method": "Learned potentials made this structure. NEP89 quenched the two films, and PET-MAD relaxed them, and then, with every mass set to 25 u, melted the middle of the stack at 5000 K, held it at 3200 K for 4.5 ps, cooled it to 1400 K in 9 ps and then to 100 K, and relaxed it. r²SCAN at 500 eV (PAW, Γ point, dipole correction) then relaxed it for up to 12 steps, towards 0.12 eV/Å. Atoms tagged 0 stayed where the potentials put them, and those tagged 2 moved as one body. The undoped stacks' and crystalline oxides' values were calculated beforehand in the DFT code, with the same PAW files. A threshold shift is the vacuum step of a blank, which is the same stack with a layer of HfO₂, less this stack's.", "check_against_measurements": "This method missed its check: for six elements, differences between mean shifts were 0.32 V off, where 0.25 was allowed and predicting no change gives 0.44. That supports a large change's direction, and not its size. The other quantities are unchecked. No measured shift was compared for Li. No measured shift was compared for Nb.", "limits": "There is no silicon channel, gate metal or fixed charge, and the layer was put at the interface by hand. The potentials have no explicit long-range electrostatics. PET-MAD's energies favour large dipoles more than r²SCAN's do, so it probably exaggerates differences between layers. The slab's free faces can set its gap. The melt's height is fixed by an assumed volume for each oxide, which the added thickness mostly repeats.", "note": "This is one small glass. Its step scatters from glass to glass by 0.6 to 1.2 V, depending on the layer, so only the mean of many is a prediction. A state's shares are as the DFT code divides it among the atoms, and another division would give other shares.", "zero_of_the_shifts": "The blank only adds HfO₂ to HfO₂, which should shift nothing, yet its vacuum step lies 0.26 ± 0.05 V from that of the stack with no layer, for an unknown cause. So the zero of these shifts is unsure by about that much, and those from the blank were mostly more negative than the measured ones.", "threshold_shift_of_all_cells_V": {"mean": -0.575, "standard_error": 0.079, "cells": 125, "mean_from_the_stack_with_no_layer": -0.315}, "r2SCAN": {"vacuum_step_hafnia_less_silica_eV": -0.926, "slab_gap_eV": 3.192, "highest_filled_state_shares": {"O": 0.93, "Si": 0.04, "Hf": 0.0, "Li": 0.02, "Nb": 0.0}, "lowest_empty_state_shares": {"O": 0.32, "Si": 0.0, "Hf": 0.08, "Li": 0.0, "Nb": 0.59}, "threshold_shift_V": -0.734, "largest_force_left_eV_per_angstrom": 0.074, "dopants": {"Li": {"effective_coordination_number": 3.12, "oxygen_bond_angstrom": 1.943, "share_of_its_oxygens_on_Si": 0.46, "share_of_its_oxygens_on_Hf": 0.54}, "Nb": {"effective_coordination_number": 4.8, "oxygen_bond_angstrom": 1.936, "share_of_its_oxygens_on_Si": 0.21, "share_of_its_oxygens_on_Hf": 0.79}}, "Si_O_Si_bridges": 44, "oxygens_on_one_Si": 8, "O_O_bonds": 0}, "structure_from_the_learned_potentials": {"cell_angstrom": [10.5, 10.5, 29.0], "elements": "O O O O O O Si O O O O Si O Si O O O O O O Si Si O O O Si O O Si Si O O Si O O O Si Si O O O Si O Si O Si O O O O O Si Si Si O O Si Si O Si O Si O Si O O O Si O O O Si O Hf Hf O O Hf O Hf Hf O O Hf O O Hf O O O O O Hf Hf Hf O O O O O O Hf O Hf O O O Hf O Hf O Hf Hf Hf O O Hf O O O O O O Hf O O O O O O O O Hf O O O Hf Hf O O Hf Hf O O Li Nb O Nb O Li O O O O Li O O Nb O O Li Nb O O", "tags": "01110010100100101010101110010100001011001011010001100111001001001101110112221122112222222111111122212222122211122111112121111222112112212122211111111111111111111111", "positions_angstrom": [[5.513, 0.102, 5.732], [9.775, 0.591, 9.993], [10.305, 6.468, 12.26], [6.082, 6.841, 10.555], [1.048, 9.253, 6.495], [4.401, 6.578, 8.62], [4.307, 3.153, 9.788], [0.268, 1.223, 5.69], [4.484, 3.797, 13.735], [9.171, 1.807, 7.677], [7.974, 6.078, 5.562], [5.47, 3.762, 12.417], [6.774, 4.021, 6.541], [9.333, 6.546, 8.304], [8.091, 0.564, 12.028], [2.059, 8.61, 8.809], [9.668, 8.916, 11.328], [5.366, 3.629, 8.622], [9.271, 6.635, 9.91], [2.837, 3.448, 9.182], [5.127, 7.663, 9.559], [8.251, 4.642, 6.341], [4.579, 4.086, 11.094], [7.918, 7.23, 12.225], [6.577, 4.951, 12.419], [6.03, 10.327, 8.746], [4.247, 4.987, 6.578], [6.405, 0.321, 10.22], [10.263, 1.562, 8.829], [2.53, 8.721, 10.366], [8.074, 7.434, 7.749], [4.642, 2.486, 6.323], [9.298, 1.867, 6.056], [9.106, 3.44, 5.619], [0.027, 0.679, 12.577], [2.879, 0.58, 6.231], [7.111, 1.532, 11.118], [1.359, 6.133, 11.912], [4.71, 0.629, 8.205], [7.489, 8.835, 5.636], [3.419, 1.065, 12.989], [4.408, 0.924, 6.615], [1.908, 7.498, 11.225], [2.954, 1.108, 11.463], [7.22, 0.104, 7.692], [6.48, 6.538, 12.099], [5.75, 8.758, 8.508], [9.016, 5.047, 7.73], [2.831, 7.26, 6.674], [1.823, 2.292, 11.262], [2.276, 10.21, 10.926], [1.318, 0.357, 6.611], [1.547, 7.996, 7.401], [1.559, 3.462, 10.19], [1.947, 5.695, 13.327], [1.374, 4.936, 10.801], [7.268, 7.373, 6.316], [4.265, 6.544, 6.998], [6.114, 2.243, 12.288], [5.257, 3.793, 7.01], [1.049, 0.831, 8.148], [5.398, 7.61, 14.749], [5.643, 7.14, 6.356], [7.098, 10.354, 6.08], [4.147, 1.658, 10.448], [4.127, 8.515, 10.476], [0.276, 7.023, 7.684], [9.535, 0.025, 11.486], [5.498, 7.209, 13.18], [0.177, 3.058, 9.386], [8.124, 0.929, 5.418], [9.281, 7.354, 11.401], [2.19, 9.825, 19.838], [0.423, 1.866, 23.151], [0.423, 7.121, 23.149], [5.676, 3.02, 23.572], [6.984, 7.311, 18.671], [7.448, 5.533, 19.409], [9.177, 8.271, 23.574], [9.174, 9.706, 22.045], [0.495, 8.774, 19.163], [9.176, 9.415, 19.929], [2.168, 8.269, 23.575], [7.423, 7.123, 23.154], [7.422, 0.617, 21.564], [3.922, 0.617, 21.562], [2.173, 4.456, 22.052], [5.674, 8.271, 23.582], [9.174, 5.829, 23.523], [5.761, 4.588, 19.855], [0.964, 4.322, 17.784], [2.279, 4.54, 19.96], [2.784, 7.011, 17.127], [8.326, 7.035, 16.801], [3.851, 0.476, 19.462], [7.821, 2.218, 16.593], [7.426, 3.343, 21.758], [3.923, 5.868, 21.567], [0.426, 5.86, 21.57], [4.316, 6.533, 15.463], [0.425, 3.334, 21.76], [3.922, 7.119, 23.154], [5.67, 0.579, 23.519], [2.172, 9.704, 22.044], [7.456, 0.669, 18.47], [0.423, 8.584, 21.751], [2.176, 5.827, 23.524], [5.675, 4.46, 22.048], [9.727, 0.65, 15.237], [9.178, 0.398, 17.09], [7.801, 5.121, 17.471], [5.673, 9.708, 22.05], [9.177, 4.458, 22.051], [7.341, 9.246, 19.157], [3.876, 5.389, 17.662], [9.731, 6.959, 18.528], [8.277, 3.975, 15.706], [5.526, 9.771, 19.932], [2.171, 3.016, 23.58], [10.485, 1.707, 17.985], [3.924, 3.342, 21.763], [9.196, 4.625, 19.924], [1.746, 7.129, 18.882], [3.992, 3.885, 19.035], [1.384, 6.552, 15.97], [9.172, 0.576, 23.518], [3.924, 8.591, 21.765], [0.422, 0.61, 21.566], [4.613, 0.101, 17.601], [9.355, 5.747, 15.465], [7.422, 5.87, 21.57], [8.157, 9.083, 17.227], [0.894, 4.963, 14.896], [9.174, 3.019, 23.577], [5.671, 5.829, 23.522], [0.874, 3.228, 13.555], [7.424, 1.873, 23.147], [0.507, 5.472, 19.34], [7.422, 8.591, 21.763], [2.172, 0.574, 23.516], [3.922, 1.869, 23.148], [6.004, 1.652, 17.284], [6.793, 7.434, 15.55], [2.294, 1.162, 15.975], [5.191, 1.13, 13.554], [3.726, 10.41, 15.851], [4.881, 3.317, 17.106], [10.045, 1.997, 13.916], [5.213, 2.063, 19.283], [2.758, 2.765, 13.698], [0.218, 9.649, 17.534], [2.732, 2.185, 18.551], [2.984, 8.938, 16.775], [4.683, 9.07, 14.765], [7.006, 1.746, 20.11], [6.345, 4.527, 15.318], [8.53, 3.04, 13.877], [4.523, 4.545, 15.633], [2.568, 3.944, 15.625], [7.762, 2.668, 10.278], [8.753, 3.818, 9.429], [1.348, 2.57, 17.179], [10.35, 3.219, 15.768], [5.231, 1.105, 15.473]]}, "structure_after_r2SCAN": {"cell_angstrom": [10.5, 10.5, 29.0], "elements": "O O O O O O Si O O O O Si O Si O O O O O O Si Si O O O Si O O Si Si O O Si O O O Si Si O O O Si O Si O Si O O O O O Si Si Si O O Si Si O Si O Si O Si O O O Si O O O Si O Hf Hf O O Hf O Hf Hf O O Hf O O Hf O O O O O Hf Hf Hf O O O O O O Hf O Hf O O O Hf O Hf O Hf Hf Hf O O Hf O O O O O O Hf O O O O O O O O Hf O O O Hf Hf O O Hf Hf O O Li Nb O Nb O Li O O O O Li O O Nb O O Li Nb O O", "tags": "01110010100100101010101110010100001011001011010001100111001001001101110112221122112222222111111122212222122211122111112121111222112112212122211111111111111111111111", "positions_angstrom": [[5.513, 0.102, 5.732], [9.791, 0.54, 9.956], [10.365, 6.445, 12.262], [6.159, 6.821, 10.49], [1.048, 9.253, 6.495], [4.401, 6.578, 8.62], [4.311, 3.154, 9.785], [0.268, 1.223, 5.69], [4.63, 3.794, 13.72], [9.171, 1.807, 7.677], [7.974, 6.078, 5.562], [5.558, 3.735, 12.371], [6.774, 4.021, 6.541], [9.333, 6.546, 8.304], [8.138, 0.509, 11.997], [2.059, 8.61, 8.809], [9.739, 8.886, 11.31], [5.366, 3.629, 8.622], [9.307, 6.597, 9.91], [2.837, 3.448, 9.182], [5.156, 7.648, 9.549], [8.251, 4.642, 6.341], [4.608, 4.072, 11.094], [7.982, 7.212, 12.198], [6.695, 4.895, 12.3], [6.03, 10.327, 8.746], [4.247, 4.987, 6.578], [6.421, 0.302, 10.218], [10.263, 1.562, 8.829], [2.567, 8.703, 10.354], [8.074, 7.434, 7.749], [4.642, 2.486, 6.323], [9.298, 1.867, 6.056], [9.106, 3.44, 5.619], [0.108, 0.658, 12.506], [2.879, 0.58, 6.231], [7.188, 1.496, 11.08], [1.416, 6.117, 11.903], [4.71, 0.629, 8.205], [7.489, 8.835, 5.636], [3.526, 1.002, 12.964], [4.408, 0.924, 6.615], [1.929, 7.478, 11.191], [3.005, 1.086, 11.453], [7.22, 0.104, 7.692], [6.569, 6.486, 12.02], [5.75, 8.758, 8.508], [9.016, 5.047, 7.73], [2.831, 7.26, 6.674], [1.853, 2.239, 11.236], [2.331, 10.189, 10.916], [1.318, 0.357, 6.611], [1.547, 7.996, 7.401], [1.574, 3.431, 10.202], [2.057, 5.72, 13.303], [1.392, 4.9, 10.82], [7.268, 7.373, 6.316], [4.265, 6.544, 6.998], [6.197, 2.221, 12.237], [5.257, 3.793, 7.01], [1.049, 0.831, 8.148], [5.606, 7.578, 14.67], [5.643, 7.14, 6.356], [7.098, 10.354, 6.08], [4.179, 1.657, 10.435], [4.16, 8.475, 10.489], [0.276, 7.023, 7.684], [9.586, -0.006, 11.458], [5.585, 7.118, 13.116], [0.184, 3.046, 9.409], [8.124, 0.929, 5.418], [9.354, 7.328, 11.395], [2.459, 9.783, 19.721], [0.694, 1.815, 23.027], [0.694, 7.07, 23.026], [5.947, 2.968, 23.449], [7.26, 7.277, 18.568], [7.715, 5.496, 19.297], [9.448, 8.219, 23.45], [9.445, 9.654, 21.922], [0.749, 8.752, 19.054], [9.435, 9.392, 19.81], [2.439, 8.217, 23.452], [7.694, 7.071, 23.03], [7.694, 0.565, 21.441], [4.193, 0.565, 21.439], [2.444, 4.404, 21.929], [5.944, 8.219, 23.458], [9.444, 5.777, 23.399], [6.038, 4.536, 19.741], [1.206, 4.283, 17.685], [2.538, 4.496, 19.846], [3.065, 7.008, 17.082], [8.573, 7.017, 16.701], [4.118, 0.422, 19.345], [8.029, 2.203, 16.471], [7.698, 3.292, 21.634], [4.194, 5.816, 21.444], [0.697, 5.808, 21.446], [4.536, 6.535, 15.428], [0.696, 3.282, 21.636], [4.194, 7.067, 23.03], [5.941, 0.527, 23.396], [2.443, 9.652, 21.92], [7.695, 0.628, 18.346], [0.694, 8.532, 21.627], [2.447, 5.775, 23.4], [5.946, 4.408, 21.924], [9.939, 0.637, 15.15], [9.426, 0.379, 16.996], [8.052, 5.09, 17.36], [5.944, 9.656, 21.926], [9.448, 4.406, 21.928], [7.602, 9.214, 19.04], [4.161, 5.368, 17.597], [9.986, 6.935, 18.409], [8.499, 3.96, 15.612], [5.782, 9.715, 19.805], [2.442, 2.964, 23.457], [10.73, 1.671, 17.901], [4.194, 3.29, 21.64], [9.461, 4.598, 19.808], [2.001, 7.106, 18.811], [4.262, 3.84, 18.948], [1.659, 6.515, 15.962], [9.443, 0.525, 23.394], [4.195, 8.539, 21.641], [0.694, 0.558, 21.442], [4.846, 0.066, 17.473], [9.603, 5.733, 15.374], [7.693, 5.818, 21.446], [8.415, 9.052, 17.114], [1.113, 4.942, 14.903], [9.444, 2.967, 23.454], [5.942, 5.777, 23.398], [1.156, 3.181, 13.556], [7.694, 1.821, 23.023], [0.774, 5.444, 19.228], [7.693, 8.539, 21.639], [2.443, 0.522, 23.392], [4.193, 1.817, 23.025], [6.232, 1.614, 17.162], [7.018, 7.402, 15.436], [2.516, 1.156, 15.858], [5.362, 0.959, 13.41], [3.948, 10.382, 15.727], [5.1, 3.268, 17.03], [10.269, 2.004, 13.856], [5.472, 2.009, 19.18], [2.985, 2.627, 13.904], [0.47, 9.625, 17.426], [2.978, 2.149, 18.462], [3.212, 8.929, 16.671], [4.942, 9.061, 14.667], [7.286, 1.723, 19.982], [6.541, 4.505, 15.232], [8.768, 3.06, 13.762], [4.739, 4.54, 15.603], [2.792, 3.884, 15.608], [7.853, 2.613, 10.228], [8.815, 3.879, 9.51], [1.608, 2.521, 17.097], [10.53, 3.199, 15.708], [5.436, 1.087, 15.352]]}, "run_times": ["melt and quench of 2 cells with the learned potential PET-MAD, 64 runs (164 atoms): 2,127 to 5,883 s each on 4 vCPUs (AMD EPYC, Intel Xeon).", "r²SCAN relaxation, 125 runs (164 atoms): 100 to 627 s each on 16 vCPUs (AMD EPYC, Intel Xeon).", "HSE06 single point, 4 runs (164 atoms): 667 to 823 s each on 16 vCPUs (AMD EPYC, Intel Xeon)."]}